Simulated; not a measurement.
{"material": "amorphous Al₅₉La₂₇Hf₇Si₇ oxynitride with 33% N", "family": "amorphous high-κ oxides", "design": {"base": "Al", "second": "Hf", "second_percent": 7, "third": "La", "third_percent": 27, "fourth": "Si", "fourth_percent": 7, "nitrogen": 33}, "nominal_atomic_percent": {"Al": 25.13, "Hf": 2.98, "La": 11.5, "N": 18.94, "O": 38.46, "Si": 2.98}, "method": "One cell of this glass, which learned potentials quenched from the melt and DFT then relaxed. One cell's values scatter about the glass's. Springs kept the hot anions from pairing. So fast a quench leaves more disorder than a real glass has, and the composition may really crystallise or unmix. VASP then calculated the cells in r²SCAN+rVV10 at one k-point, without spin. A cell counts as relaxed if no force is over 0.15 eV/Å. A learned potential proposes how the ions follow a strain or a field, and directions in which it slides are pinned. That can leave one cell's modulus a fifth too high. The moduli are Voigt's averages, an upper bound. Neighbours are counted within 1.32 times the cation's usual distance to its three nearest anions, and their means are over the cations. The mean bond length averages each kind of bond's median. The formation energy is from the elements' crystals and molecules, whose runs had their own cutoff and k-meshes, with no correction. The electrons' responses are plain r²SCAN's. The spectrum is of independent electrons on a finer mesh, with the empty bands raised by HSE06's shift. Tauc's line is fitted where α is 30,000 to 200,000 per cm, and no gap is given where it ends well below the cells' lowest transitions. The index is at 633 nm, from ε∞ in a finite field, with that spectrum's dispersion.", "check_against_measurements": {"summary": "Against measurements on dense films and bulk glasses of oxides and oxynitrides, this method's mean error, and its root-mean-square error in a change, were: density 1% low and 5% (45 cases); Young's modulus 18% low and 21% (29 cases); index 1% high and 3% (34 cases); dielectric constant κ 3% low and 37% (76 cases); Tauc gap 13% low and 23% (31 cases, and 1 with no value). Over amorphous materials of all sorts, they were 1% high and 2% for 50 bond lengths, and 1% high and 13% for 53 coordination numbers. No formation energy or thermal conductivity was compared.", "properties": {"density": {"bar": "met", "least_change_taken_as_resolved": "12%"}, "Young's modulus": {"bar": "missed, with an error in a change of 21% (23% among films), against a bar of 11% and 64% for predicting no change", "least_change_taken_as_resolved": "26%"}, "refractive index": {"bar": "missed, with an error in a change of 4.1% among films, against a bar of 3.5% and 19% for predicting no change", "least_change_taken_as_resolved": "7%"}, "dielectric constant κ": {"bar": "missed, with an error in a change of 37% (45% among films), against a bar of 15% and 90% for predicting no change", "least_change_taken_as_resolved": "57%"}, "Tauc gap": {"bar": "missed, with an error in a change of 23%, against a bar of 9% and 39% for predicting no change", "least_change_taken_as_resolved": "26%"}, "mean bond length": {"bar": "missed, with an error in a change of 2.7% among films, against a bar of 2% and 22% for predicting no change", "least_change_taken_as_resolved": "4%"}, "mean coordination number": {"bar": "missed, with an error in a change of 13% (15% among films), against a bar of 10% and 69% for predicting no change", "least_change_taken_as_resolved": "17%"}}}, "atoms_in_the_cell": {"Al": 26, "Hf": 3, "La": 11, "N": 19, "O": 39, "Si": 3}, "density_g_per_cm3": 4.744, "youngs_modulus_gpa": 135.362, "mean_coordination": 5.0, "mean_bond_length_angstrom": 2.11, "formation_energy_ev_per_atom": -2.722, "bulk_modulus_gpa": 122.332, "shear_modulus_gpa": 51.446, "failures": [], "structure_from_the_learned_potential": {"cubic_cell_side_angstrom": 10.949, "positions_angstrom": {"Al": [[7.493, 8.034, 5.195], [8.129, 8.71, 2.173], [1.032, 7.531, 8.236], [3.291, 7.749, 0.444], [7.121, 6.206, 3.024], [2.242, 10.095, 9.537], [8.205, 0.603, 9.718], [10.857, 5.104, 6.703], [5.626, 8.981, 2.441], [6.183, 2.924, 10.507], [0.58, 5.682, 3.059], [4.365, 2.432, 5.399], [10.205, 10.018, 8.359], [10.485, 7.729, 5.571], [2.082, 0.152, 1.748], [7.285, 9.66, 7.772], [1.23, 5.908, 0.211], [9.05, 7.084, 8.352], [0.081, 1.121, 10.846], [6.474, 1.782, 7.478], [3.681, 2.256, 8.525], [10.607, 2.445, 2.275], [0.396, 3.439, 4.821], [1.134, 3.582, 9.452], [8.993, 5.318, 4.565], [5.443, 5.775, 5.008]], "Hf": [[8.048, 0.699, 1.744], [6.397, 4.657, 8.099], [2.96, 4.648, 7.114]], "La": [[9.808, 2.229, 7.399], [7.324, 2.782, 4.446], [4.457, 7.704, 7.738], [10.392, 10.618, 4.268], [1.909, 0.196, 6.525], [3.719, 4.343, 2.505], [6.821, 7.255, 10.401], [5.155, 10.758, 10.478], [9.214, 4.786, 0.575], [10.777, 8.717, 0.351], [2.524, 8.316, 3.755]], "N": [[3.04, 5.896, 0.375], [4.77, 9.932, 3.739], [9.83, 10.892, 10.041], [7.607, 0.516, 8.033], [1.041, 9.389, 8.397], [0.37, 3.882, 3.062], [6.421, 9.096, 6.229], [7.057, 1.294, 10.938], [4.776, 3.705, 0.466], [4.862, 5.363, 6.79], [9.398, 9.926, 2.137], [10.517, 6.822, 7.194], [2.936, 3.931, 9.174], [7.379, 6.192, 4.957], [5.461, 2.532, 8.807], [3.174, 2.53, 6.759], [9.731, 4.05, 5.641], [8.809, 8.847, 8.306], [6.41, 1.159, 2.897]], "O": [[6.95, 8.288, 3.448], [2.016, 8.439, 1.425], [7.954, 7.009, 1.607], [9.631, 2.215, 0.779], [3.735, 9.664, 6.241], [0.671, 1.919, 9.389], [6.854, 9.707, 1.31], [1.58, 10.478, 3.293], [4.651, 7.573, 5.078], [0.873, 7.077, 9.922], [5.8, 1.532, 5.878], [0.07, 6.379, 1.5], [3.897, 0.348, 1.656], [10.405, 0.095, 6.918], [7.343, 4.237, 10.049], [3.814, 1.655, 3.904], [1.4, 4.667, 5.752], [4.852, 8.109, 1.178], [9.103, 6.669, 10.105], [0.515, 4.343, 10.867], [9.253, 1.66, 3.252], [0.179, 4.138, 8.108], [0.506, 1.788, 5.358], [5.051, 5.756, 9.508], [3.259, 0.528, 8.959], [0.852, 8.82, 5.293], [8.237, 4.729, 2.986], [9.101, 8.681, 5.107], [5.089, 3.901, 4.614], [3.44, 8.833, 9.942], [7.459, 3.252, 7.058], [5.412, 5.895, 3.105], [2.413, 6.615, 7.621], [0.958, 1.519, 1.525], [1.471, 10.645, 0.085], [6.076, 9.119, 9.086], [10.394, 6.439, 4.282], [2.255, 6.07, 3.333], [7.426, 6.346, 8.105]], "Si": [[3.96, 4.789, 10.379], [4.793, 0.621, 3.09], [5.006, 9.234, 5.308]]}}, "structure_relaxed_by_dft": {"cubic_cell_side_angstrom": 10.939, "positions_angstrom": {"Al": [[7.485, 8.012, 5.22], [8.145, 8.687, 2.23], [1.029, 7.56, 8.159], [3.291, 7.834, 0.479], [7.097, 6.212, 3.049], [2.234, 10.102, 9.465], [8.193, 0.642, 9.719], [10.883, 5.09, 6.649], [5.619, 8.957, 2.451], [6.162, 2.955, 10.52], [0.561, 5.689, 3.005], [4.358, 2.434, 5.407], [10.218, 10.043, 8.266], [10.437, 7.698, 5.553], [2.04, 10.703, 1.766], [7.307, 9.653, 7.806], [1.205, 5.954, 0.157], [9.04, 7.068, 8.342], [0.096, 1.055, 10.861], [6.469, 1.796, 7.487], [3.691, 2.276, 8.536], [10.593, 2.361, 2.276], [0.406, 3.445, 4.747], [1.147, 3.57, 9.443], [8.976, 5.291, 4.557], [5.436, 5.754, 5.033]], "Hf": [[8.0, 0.676, 1.751], [6.384, 4.648, 8.102], [2.928, 4.645, 7.106]], "La": [[9.809, 2.238, 7.362], [7.303, 2.746, 4.429], [4.481, 7.687, 7.76], [10.424, 10.598, 4.223], [1.948, 0.252, 6.405], [3.715, 4.346, 2.518], [6.794, 7.198, 10.427], [5.128, 10.727, 10.517], [9.199, 4.766, 0.621], [10.58, 8.73, 0.17], [2.542, 8.257, 3.908]], "N": [[3.014, 5.977, 0.375], [4.78, 9.903, 3.768], [9.813, 10.893, 9.976], [7.61, 0.533, 8.031], [1.05, 9.413, 8.294], [0.321, 3.881, 2.975], [6.444, 9.1, 6.257], [7.036, 1.321, 10.936], [4.756, 3.763, 0.478], [4.847, 5.344, 6.809], [9.423, 9.899, 2.079], [10.494, 6.786, 7.172], [2.944, 3.955, 9.184], [7.375, 6.166, 4.98], [5.47, 2.599, 8.799], [3.164, 2.53, 6.772], [9.746, 4.028, 5.612], [8.857, 8.84, 8.276], [6.345, 1.164, 2.88]], "O": [[6.932, 8.245, 3.468], [2.184, 8.75, 1.531], [7.945, 6.994, 1.625], [9.641, 2.222, 0.76], [3.747, 9.646, 6.266], [0.673, 1.919, 9.422], [6.866, 9.713, 1.37], [1.674, 10.432, 3.499], [4.682, 7.558, 5.131], [0.89, 7.146, 9.87], [5.788, 1.534, 5.894], [0.094, 6.456, 1.469], [3.853, 0.262, 1.678], [10.386, 0.133, 6.833], [7.326, 4.282, 10.084], [3.783, 1.628, 3.944], [1.426, 4.663, 5.673], [4.911, 8.108, 1.123], [9.107, 6.683, 10.107], [0.486, 4.399, 10.799], [9.187, 1.63, 3.247], [0.31, 4.109, 8.02], [0.523, 1.792, 5.249], [5.039, 5.787, 9.504], [3.293, 0.55, 8.971], [0.835, 8.756, 5.335], [8.19, 4.712, 2.99], [9.082, 8.667, 5.053], [5.066, 3.897, 4.616], [3.428, 8.845, 9.918], [7.464, 3.259, 7.052], [5.384, 5.908, 3.13], [2.409, 6.62, 7.574], [0.833, 1.209, 1.664], [1.425, 10.601, 0.0], [6.117, 9.1, 9.12], [10.372, 6.411, 4.254], [2.236, 6.071, 3.285], [7.402, 6.36, 8.11]], "Si": [[3.929, 4.845, 10.382], [4.731, 0.592, 3.099], [5.036, 9.239, 5.339]]}}, "run_times": ["melt and quench on the learned potential PET-MAD-S 1.6 (with VASP's single points, to correct its pressure), 6 runs (101 to 103 atoms): 3,400 to 6,140 s each on 4 vCPUs (AMD EPYC, Intel Xeon).", "r²SCAN+rVV10 relaxation in VASP, 6 runs (101 to 103 atoms): 434 to 728 s each on 16 vCPUs (AMD EPYC, Intel Xeon).", "r²SCAN response to a field in VASP, 4 runs (101 to 103 atoms): 1,318 to 2,484 s each on 16 vCPUs (AMD EPYC, Intel Xeon).", "r²SCAN+rVV10 force constants in VASP, 4 runs (101 to 103 atoms): 713 to 989 s each on 16 vCPUs (AMD EPYC, Intel Xeon).", "r²SCAN+rVV10 elastic constants in VASP, 6 runs (101 to 103 atoms): 1,029 to 1,833 s each on 16 vCPUs (AMD EPYC, Intel Xeon).", "HSE06 levels in VASP, 4 runs (101 to 103 atoms): 242 to 329 s each on 16 vCPUs (AMD EPYC, Intel Xeon).", "r²SCAN optical spectrum in VASP, 4 runs (101 to 103 atoms): 476 to 757 s each on 16 vCPUs (AMD EPYC, Intel Xeon).", "r²SCAN response to a field in VASP (again, by damped steps, as the Born charges had missed their sum rule) (101 atoms): 3,376 s on 16 vCPUs (AMD EPYC)."]}